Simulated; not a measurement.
{"formula": "Ag2CuSbS4", "space_group": "I-42m", "property": "phonon spectrum", "method": {"name": "harmonic phonons by finite displacements in r²SCAN", "program": "The DFT code for the forces and phonopy 4.13 for the interpolation, with our own scripts for the force constants and sums", "known_error": "In our tests on crystals that r²SCAN makes metals without moments, the entropy at 298 K was typically 2% from the measured one and at worst 13% too low (13 crystals), the highest optical frequency at Γ, without any longitudinal shift, typically 4% and at worst 14% (14), and the zone's boundary wasn't tested."}, "notes": ["The force constants are from frozen waves at 4 distinct wavevectors, on a superlattice that is at least 10 Å across. The softest waves were calculated again with more k-points.", "The electrons are smeared by 0.15 eV, which weakens any anomaly that comes from the Fermi surface.", "The sums over the modes are given whether or not the crystal survives to each temperature, and leave out anharmonicity, thermal expansion and the electrons' part.", "The k-points can move a metal's low modes far: in our tests a denser mesh raised one by half in one metal, and made a large imaginary one real in another.", "An instability that the Fermi surface causes between the calculated wavevectors could be missed, as could a weak one to a uniform strain.", "The Debye temperature is that of a Debye spectrum with the same mean frequency, and can lie far from the usual one, which rests on the sound waves.", "The dispersion's lines are in the reciprocal axes of the conventional cell, and run from Γ up to the wave that doubles the primitive cell. A point with * is interpolated, which is least sure for the lowest branches, and can make a real mode imaginary.", "Wavevectors q are in the reciprocal axes of the conventional cell.", "The values leave out spin–orbit coupling.", "The remaining notes are on the crystal's structure and ground state.", "r²SCAN puts Cu's and Ag's filled d levels too high, so such a compound's gap is typically 0.6 to 1.1 eV too narrow, and can close."], "caution": "Some of these results are doubtful; see the notes after them.", "structure": {"cell": {"a": 5.452, "c": 12.05}, "sites": [["Ag", "4d", 0, 0.5, 0.25], ["Cu", "2a", 0, 0, 0], ["Sb", "2b", 0, 0, 0.5], ["S", "8i", 0.2422, 0.2422, 0.1125]], "relaxed_in": "r²SCAN", "starting_structure": "a calculated one from the Alexandria database"}, "values": {"has_imaginary_modes": false, "highest_frequency_cm-1": 344, "optical_frequencies_at_gamma_cm-1": [42, 42, 51, 51, 55, 90, 126, 126, 133, 187, 187, 222, 223, 250, 250, 266, 274, 299, 307, 307, 327], "frequencies_at_zone_boundary_cm-1": {"q = (1/2, 0, 1/2)": [28, 33, 42, 45, 53, 56, 77, 85, 108, 110, 117, 119, 203, 205, 225, 229, 235, 259, 261, 263, 288, 312, 329, 333], "q = (1/2, 1/2, 0)": [28, 32, 37, 46, 51, 54, 58, 64, 103, 110, 123, 129, 181, 192, 227, 228, 232, 266, 266, 268, 301, 315, 315, 318], "q = (0, 0, 1)": [30, 30, 36, 41, 41, 56, 56, 84, 99, 101, 127, 127, 191, 191, 223, 244, 246, 246, 251, 278, 293, 310, 310, 344]}, "dispersion_cm-1": {"(ζ, 0, 0)": {"ζ = 0": [0, 0, 0, 42, 42, 51, 51, 55, 90, 126, 126, 133, 187, 187, 222, 223, 250, 250, 266, 274, 299, 307, 307, 327], "ζ = 1/4*": [23, 30, 41, 43, 48, 54, 63, 65, 87, 122, 125, 128, 194, 197, 212, 224, 252, 256, 258, 272, 292, 310, 322, 326], "ζ = 1/2*": [27, 34, 43, 46, 50, 58, 77, 85, 103, 114, 116, 120, 200, 208, 222, 229, 236, 260, 260, 263, 288, 312, 329, 333], "ζ = 3/4*": [29, 32, 35, 44, 49, 61, 68, 83, 102, 102, 123, 125, 193, 206, 222, 234, 243, 252, 255, 271, 288, 311, 324, 338], "ζ = 1": [30, 30, 36, 41, 41, 56, 56, 84, 99, 101, 127, 127, 191, 191, 223, 244, 246, 246, 251, 278, 293, 310, 310, 344]}, "(ζ, ζ, 0)": {"ζ = 0": [0, 0, 0, 42, 42, 51, 51, 55, 90, 126, 126, 133, 187, 187, 222, 223, 250, 250, 266, 274, 299, 307, 307, 327], "ζ = 1/8*": [20, 20, 36, 43, 48, 51, 54, 60, 88, 123, 127, 130, 188, 194, 218, 221, 251, 253, 263, 273, 294, 309, 315, 326], "ζ = 1/4*": [30, 36, 41, 47, 50, 52, 54, 81, 89, 115, 124, 129, 188, 207, 207, 224, 246, 260, 262, 270, 294, 313, 318, 326], "ζ = 3/8*": [31, 35, 38, 47, 51, 57, 61, 65, 105, 106, 122, 130, 185, 195, 218, 230, 237, 264, 266, 267, 298, 314, 315, 324], "ζ = 1/2": [28, 32, 37, 46, 51, 54, 58, 64, 103, 110, 123, 129, 181, 192, 227, 228, 232, 266, 266, 268, 301, 315, 315, 318]}, "(0, 0, ζ)": {"ζ = 0": [0, 0, 0, 42, 42, 51, 51, 55, 90, 126, 126, 133, 187, 187, 222, 223, 250, 250, 266, 274, 299, 307, 307, 327], "ζ = 1/4*": [14, 14, 30, 43, 43, 51, 51, 53, 89, 126, 126, 131, 187, 187, 222, 225, 250, 250, 265, 275, 298, 307, 307, 330], "ζ = 1/2*": [24, 24, 43, 43, 46, 52, 52, 57, 87, 124, 126, 126, 188, 188, 223, 231, 248, 248, 261, 276, 295, 308, 308, 336], "ζ = 3/4*": [28, 28, 40, 42, 42, 55, 55, 81, 85, 114, 127, 127, 190, 190, 223, 238, 247, 247, 256, 277, 293, 309, 309, 342], "ζ = 1": [30, 30, 36, 41, 41, 56, 56, 84, 99, 101, 127, 127, 191, 191, 223, 244, 246, 246, 251, 278, 293, 310, 310, 344]}}, "density_of_states": {"bin_width_cm-1": 20, "percent_of_modes": [0, 11, 15, 5, 4, 7, 8, 0, 0, 5, 5, 8, 6, 8, 4, 6, 7, 0]}, "mean_frequency_cm-1": 166, "mean_frequency_by_element_cm-1": {"Ag": 67, "Cu": 111, "Sb": 144, "S": 234}, "debye_temperature_of_the_mean_frequency_K": 318, "widest_gap_cm-1": 48, "branch_groups": [{"branches": 12, "range_cm-1": [0, 133], "kinetic_energy_percent": {"Ag": 46, "Cu": 22, "Sb": 19, "S": 13}}, {"branches": 8, "range_cm-1": [181, 278], "kinetic_energy_percent": {"S": 89}}, {"branches": 4, "range_cm-1": [288, 344], "kinetic_energy_percent": {"S": 82, "Sb": 17}}], "zero_point_energy_meV_per_atom": 30.8, "vibrational_free_energy_meV_per_atom": {"50 K": 29, "100 K": 23, "200 K": -1, "298 K": -35, "600 K": -183, "1000 K": -439}, "vibrational_entropy_J_per_K_mol_atoms": {"50 K": 7.4, "100 K": 16.0, "200 K": 29.1, "298 K": 38.1, "600 K": 54.9, "1000 K": 67.5}, "isochoric_heat_capacity_J_per_K_mol_atoms": {"50 K": 9.4, "100 K": 15.8, "200 K": 21.5, "298 K": 23.2, "600 K": 24.5, "1000 K": 24.8}, "isochoric_specific_heat_at_298_K_J_per_g_K": 0.351, "mean_on_site_force_constant_N_per_m": {"Ag": 46, "Cu": 59, "Sb": 222, "S": 115}, "rms_displacement_along_one_axis_at_298_K_Å": {"Ag": 0.19, "Cu": 0.144, "Sb": 0.102, "S": 0.126}, "rms_displacement_along_one_axis_at_0_K_Å": {"Ag": 0.058, "Cu": 0.056, "Sb": 0.039, "S": 0.055}, "rms_displacement_by_axis_at_298_K_Å": {"Ag": {"c": 0.149, "perpendicular to c": 0.207}, "Cu": {"c": 0.151, "perpendicular to c": 0.141}, "Sb": {"c": 0.104, "perpendicular to c": 0.1}, "S": {"c": 0.123, "perpendicular to c": 0.127}}}, "ground_state": {"method": "r²SCAN", "program": "dft", "energy_above_hull_meV_per_atom": 33, "magnetic_order": "none"}, "notes_on_the_results": {"notes": ["The zone's boundary is listed only where a wave doubles the cell. The softest mode there has 78% of its kinetic energy on Ag and 12% on S, and moves the atoms mostly perpendicular to c. Ag moves furthest.", "It's calculated as a metal, without LO–TO splitting, so if the real crystal has a gap, the top of each band of modes may be too low."]}, "run_times": {"this_property": ["r²SCAN single point, 2 runs (8 atoms): 25 s (512 k-points) and 54 s (1,152 k-points) on 4 vCPUs (AMD EPYC).", "r²SCAN single point, 46 runs: from 20 s (8 atoms, 512 k-points) to 2.0 min (16 atoms, 576 k-points) on 16 vCPUs (AMD EPYC), summing to 43 min.", "phonopy, phonon spectrum and thermal properties from given force constants (8 atoms): 2 s on 4 vCPUs (AMD EPYC).", "phonopy, phonon density of states from given force constants (8 atoms): 2 s on 4 vCPUs (AMD EPYC).", "phonopy, phonon dispersion from given force constants (8 atoms): 2 s on 4 vCPUs (AMD EPYC).", "Together these used 12 vCPU-hours."]}}